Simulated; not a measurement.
{"formula": "YVO4", "space_group": "I4_1/amd", "property": "the gap and the moments in a hybrid functional", "method": {"name": "a hybrid functional, starting from the crystal as relaxed in r²SCAN", "program": "dft", "settings": {"hybrid": "r2SCAN0"}, "run_in": "r²SCAN0", "as_run": ["The DFT code calculated the crystal as relaxed in r²SCAN, with no atom moved, in r²SCAN0, which has 25% exact exchange at every range, with the rest of exchange and correlation from r²SCAN."], "in_general": "Bands and any moments are made self-consistent in the hybrid from the ground state's magnetic order, with atoms held and without spin–orbit coupling. The less a crystal screens, the more exact exchange it needs. In our tests against 125 nonmagnetic solids' measured gaps, HSE06 was mostly nearer where PBE0 gave under 5 eV, which averaged 0.5 too wide. PBE0 was nearer above. Beyond 6.5 eV both fell short. The DFT code gives the levels and the moments, and our own scripts find the band edges among them."}, "notes": ["The DFT code calculated the crystal as relaxed in r²SCAN, with no atom moved, in r²SCAN0, which has 25% exact exchange at every range, with the rest of exchange and correlation from r²SCAN."], "structure": {"origin_choice": 2, "cell": {"a": 7.129, "c": 6.284}, "sites": [["Y", "4a", 0, 0.75, 0.125], ["V", "4b", 0, 0.25, 0.375], ["O", "16h", 0, 0.066, 0.2014]], "relaxed_in": "r²SCAN", "starting_structure": "a measured one from the Crystallography Open Database"}, "values": {"band_gap_by_r²SCAN0_in_eV": 5.55}, "notes_on_the_results": {"notes": ["Band gap (r²SCAN0): 5.55 eV, direct, at Γ. r²SCAN's own gap is 3.34 eV, and direct."]}, "run_times": {"this_calculation": ["r²SCAN0 single point with band energies (12 atoms, 32 k-points, bands at 1 k-point): 11 s on 16 vCPUs (AMD EPYC)."]}}